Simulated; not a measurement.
{"formula": "Li2PtP", "space_group": "R3m", "property": "plasma frequency and Fermi velocity", "method": {"name": "r²SCAN", "program": "The DFT code and BoltzTraP2 26.3.1", "known_error": "In our tests on 28 metals, its plasma frequencies missed the measured ones by 13% in the median and were mostly too high, most of all in the magnets Fe and FeSn, at 1.7 and 2.6 times the measured."}, "notes": ["BoltzTraP2 interpolated the bands from 366 irreducible k-points. The sums over the Fermi surface are at 300 K, without spin–orbit coupling. The plasma frequency is Drude's, unscreened. All electrons are taken to have one mean free path λ, which isn't calculated. Correlations that make electrons heavier are left out."], "values": {"plasma_frequency_eV": 5.92, "rms_fermi_velocity_1e5_m_per_s": 8.51, "resistivity_times_mean_free_path_1e-16_ohm_m2": 12.9, "lowest_plasma_frequency_eV": 1.37, "highest_plasma_frequency_eV": 7.19, "resistivity_times_mean_free_path_along_best_axis_1e-16_ohm_m2": 8.83, "resistivity_times_mean_free_path_along_worst_axis_1e-16_ohm_m2": 152}, "structure": {"cell": {"a": 4.022, "c": 12.567}, "sites": [["Li", "3a", 0, 0, 0], ["Li", "3a", 0, 0, 0.223], ["Pt", "3a", 0, 0, 0.4423], ["P", "3a", 0, 0, 0.7824]], "relaxed_in": "r²SCAN", "starting_structure": "a calculated one from the Alexandria database"}, "ground_state": {"method": "r²SCAN", "program": "dft", "energy_above_hull_meV_per_atom": 0, "magnetic_order": "none"}, "notes_on_the_results": {"notes": ["The plasma frequency is 7.19 eV in the ab plane and 1.37 along c, with a root mean square of 5.92. On their own k-mesh, these sums have 0.27 states per eV and atom at the Fermi level.", "The resistivity times λ is 8.83 × 10⁻¹⁶ Ω m² in the ab plane and 152 along c, with a harmonic mean of 12.9."]}, "run_times": {"this_property": ["r²SCAN single point with band energies, 3 runs (4 atoms, 800 k-points): from 7 s (bands at 320 k-points) to 13 s (bands at 165 k-points) on 4 vCPUs, summing to 28 s.", "BoltzTraP2, band interpolation and Boltzmann transport, 2 runs (4 atoms, 2 bands): 5 s (165 irreducible k-points) and 6 s (366 irreducible k-points) on 4 vCPUs (AMD EPYC).", "Together these used 2.6 vCPU-minutes."]}}